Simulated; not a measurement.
{"formula": "AgGaAl4S8", "space_group": "P-42m", "property": "relaxed structure and formation energy", "method": {"name": "r²SCAN", "program": "dft", "known_error": "On compounds other than oxides and halides in our tests, it missed measured formation enthalpies by 0.06 eV per atom and volumes by 1.6% on average. Its competing phases and elements may have used any of our builds. Put on one zero, their energies agreed within 0.13 meV per atom in nine of ten, but about one magnetic run in fifty ended in another state."}, "notes": ["A learned potential took the relaxation's first steps, and DFT finished it. No distortion of lower symmetry was looked for, except any that an order of spins or orbitals brings, so the crystal may be unstable against one.", "The hull is built from a list of measured and predicted phases of these elements, in the same method. Most of those were relaxed by a learned potential and then loosely by DFT, which in a few left the potential's cell as it was.", "In our tests the cohesive energies of 22 transition metals missed by 0.4 eV per atom on average, and a compound carries its elements' errors in proportion.", "A label such as S1 counts that element's sites, in the structure's order.", "Our list of phases has no other structure of this formula, so none was compared.", "r²SCAN puts Cu's and Ag's filled d levels too high, so such a compound's gap is typically 0.6 to 1.1 eV too narrow, and can close."], "values": {"formation_energy_eV_per_atom": -1.059, "energy_above_hull_meV_per_atom": 16, "cohesive_energy_eV_per_atom": 4.18, "band_gap_eV": 2.32, "gap_is_direct": false, "least_direct_gap_eV": 2.5, "density_g_per_cm3": 2.96, "volume_Å3_per_atom": 21.71, "magnetic_order": "none", "dimensions_of_bonding": 3, "is_polar": false, "nearest_neighbours_Å": {"Al–S": 2.22, "Ga–S": 2.29, "Ag–S": 2.55}, "neighbours": {"Ag": "4 S at 2.55 Å [AgS₄ tetrahedron, angles 97 to 116°]", "Ga": "4 S at 2.29 Å [GaS₄ tetrahedron]", "Al": "4 S (2 at 2.22 and 2 at 2.33 Å) [AlS₄ tetrahedron, angles 105 to 112°]", "S1": "1 Ga at 2.29 Å and 2 Al at 2.33 Å", "S2": "2 Al at 2.22 Å (112° apart) and 1 Ag at 2.55 Å"}, "shortest_distances_of_other_pairs_Å": {"Al–Al": 3.68, "Ga–Al": 3.74, "Ag–Al": 3.92}, "lowest_mixture_of_other_formulas": [{"formula": "Al2S3", "space_group": "I4_1/amd", "share_of_atoms": 0.357, "formation_energy_eV_per_atom": -1.244, "structure_is_from": "the Materials Project"}, {"formula": "GaAlS3", "space_group": "Pnma", "share_of_atoms": 0.357, "formation_energy_eV_per_atom": -1.036, "structure_is_by_analogy": true}, {"formula": "AgAlS2", "space_group": "I-42d", "share_of_atoms": 0.286, "formation_energy_eV_per_atom": -0.913, "structure_is_from": "the Materials Project"}], "energy_above_that_mixture_meV_per_atom": 16}, "structure": {"cell": {"a": 5.198, "c": 11.251}, "sites": [["Ag", "1a", 0, 0, 0], ["Ga", "1b", 0.5, 0.5, 0.5], ["Al", "4m", 0, 0.5, 0.2605], ["S", "4n", 0.2408, 0.2408, 0.3871], ["S", "4n", 0.2595, 0.2595, 0.8501]], "relaxed_in": "r²SCAN", "before_relaxation": {"source": "a calculated one, made by putting other elements into a structure from the Materials Project or the Crystallography Open Database and relaxing it with the learned potential PET-OMat", "space_group": "P-42m", "cell": {"a": 5.225, "c": 11.342}, "sites": [["Ag", "1a", 0, 0, 0], ["Ga", "1b", 0.5, 0.5, 0.5], ["Al", "4m", 0, 0.5, 0.2606], ["S", "4n", 0.2392, 0.2392, 0.3871], ["S", "4n", 0.2596, 0.2596, 0.8504]]}}, "notes_on_the_results": {"notes": ["Through its 4 S, Ag shares corners with 8 Al. Through its 4 S, Ga shares corners with 8 Al. Through its 4 S, Al shares corners with 2 Ag, 2 Ga and 4 Al (Al–S–Al 104 to 112°).", "The formation energy is relative to fcc Ag, α-Ga, fcc Al and orthorhombic S₈.", "No moments survive from a start with parallel spins.", "The band gap is indirect, from M to Γ. The least direct gap lies at M."]}, "run_times": {"relaxation_and_ground_state": ["The learned potential PET-MAD, first guess at the structure, which DFT may not use (14 atoms): 9 s on 4 vCPUs (AMD EPYC).", "r²SCAN single point, 2 runs (14 atoms): 18 s (128 k-points) and 31 s (32 k-points, spin-polarised) on 4 vCPUs (Intel Xeon).", "r²SCAN relaxation (14 atoms, 32 k-points, 5 steps): 18 s on 4 vCPUs (Intel Xeon Platinum 8488C).", "r²SCAN single point with band energies, 2 runs (14 atoms, 32 k-points): 11 s (bands at 6 k-points) and 25 s (bands at 43 k-points) on 4 vCPUs (Intel Xeon 6975P-C).", "Together these used 7.5 vCPU-minutes."]}}